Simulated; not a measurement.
{"material": "amorphous SiO₂/largely crystalline HfO₂ with an oxide layer of 75% Gd and 25% Th", "family": "dipole layers between amorphous silica and largely crystalline hafnia", "design": {"dopant": "Gd", "codopant": "Th", "share": 25}, "added_cations_1e14_per_cm2": {"Gd": 5.44, "Th": 1.81}, "method": "Learned potentials made this structure. NEP89 quenched the two films, and PET-MAD relaxed them, and then, with every mass set to 25 u, melted the middle of the stack at 5000 K, held it at 3200 K for 4.5 ps, cooled it to 1400 K in 9 ps and then to 100 K, and relaxed it. r²SCAN in VASP at 420 eV (PAW, Γ point, dipole correction) then relaxed it for up to 12 steps, towards 0.12 eV/Å. Atoms tagged 0 stayed where the potentials put them, and those tagged 2 moved as one body. A threshold shift is the vacuum step of a blank, which is the same stack with a layer of HfO₂, less this stack's. The learned potential is poor for open 4f shells, so it melted Y in place of Gd, and only the DFT relaxation tells the two apart. There Gd is trivalent, with its 4f electrons held in the core, so their levels are left out of the gap. Our DFT code has no PAW file of Eu, Gd or Yb with 4f in the core, so VASP calculated these cells. The undoped ones are our DFT code's.", "check_against_measurements": "This method missed its check: for six elements, differences between mean shifts were 0.32 V off, where 0.25 was allowed and predicting no change gives 0.44. That supports a large change's direction, and not its size. The other quantities are unchecked. Measured with Gd alone, in other stacks: about −0.35 V from a cap of unknown dose, though +0.11 V without the gate's silicon overlayer (Caraveo-Frescas et al., Applied Physics Letters, 2012). No measured shift was compared for Th.", "limits": "There is no silicon channel, gate metal or fixed charge, and the layer was put at the interface by hand. The potentials have no explicit long-range electrostatics. PET-MAD's energies favour large dipoles more than r²SCAN's do, so it probably exaggerates differences between layers. The slab's free faces can set its gap. The melt's height is fixed by an assumed volume for each oxide, which the added thickness mostly repeats.", "note": "This is one small glass. Its step scatters from glass to glass by 0.6 to 1.2 V, depending on the layer, so only the mean of many is a prediction. A state's shares are of its weight inside VASP's PAW spheres, and another division would give other shares.", "zero_of_the_shifts": "The blank only adds HfO₂ to HfO₂, which should shift nothing, yet its vacuum step lies 0.26 ± 0.05 V from that of the stack with no layer, for an unknown cause. So the zero of these shifts is unsure by about that much, and those from the blank were mostly more negative than the measured ones.", "threshold_shift_of_all_cells_V": {"mean": -0.355, "standard_error": 0.073, "cells": 128, "mean_from_the_stack_with_no_layer": -0.09}, "r2SCAN": {"vacuum_step_hafnia_less_silica_eV": -0.67, "slab_gap_eV": 4.344, "highest_filled_state_shares": {"O": 0.95, "Si": 0.0, "Hf": 0.05, "Th": 0.0, "Gd": 0.0}, "lowest_empty_state_shares": {"O": 0.13, "Si": 0.01, "Hf": 0.69, "Th": 0.04, "Gd": 0.13}, "threshold_shift_V": -0.669, "largest_force_left_eV_per_angstrom": 0.13, "dopants": {"Gd": {"effective_coordination_number": 4.92, "oxygen_bond_angstrom": 2.285, "share_of_its_oxygens_on_Si": 0.53, "share_of_its_oxygens_on_Hf": 0.53}, "Th": {"effective_coordination_number": 5.64, "oxygen_bond_angstrom": 2.366, "share_of_its_oxygens_on_Si": 0.31, "share_of_its_oxygens_on_Hf": 0.69}}, "Si_O_Si_bridges": 40, "oxygens_on_one_Si": 16, "O_O_bonds": 0}, "structure_from_the_learned_potentials": {"cell_angstrom": [10.5, 10.5, 30.0], "elements": "O Si O O O O Si O O O Si O O O Si O O Si O Si O Si O O O Si O Si Si O Si Si O O O O Si O O O O O Si O O O O O Si Si Si Si O O O O O O O O Si O O Si Si Si O O Si O Si O Hf O O O Hf Hf Hf O O O Hf Hf O O O Hf Hf O O Hf O O O O Hf O O Hf Hf Hf O O O O O O Hf O Hf O O O O O Hf O Hf Hf O Hf O Hf O O O O O O Hf O Hf O O O O O Hf Hf O O O O O O O Th O O O O Gd Gd O Gd O O Th Gd O Gd O Gd O", "tags": "101011110110010110111010100010111101110000100001001010100100000101101100222222211122122112121111122112221122211121212121212121212211221212111211111111111111111111111", "positions_angstrom": [[9.003, 0.963, 15.056], [9.276, 6.598, 9.025], [2.223, 0.301, 11.239], [2.996, 5.014, 5.308], [6.742, 2.81, 10.78], [3.767, 7.949, 12.619], [8.889, 5.43, 11.734], [10.18, 9.659, 10.971], [1.563, 6.036, 7.039], [8.635, 6.527, 10.512], [0.558, 0.4, 11.432], [9.256, 2.443, 7.593], [2.486, 1.594, 9.032], [6.484, 8.241, 12.898], [8.118, 1.306, 7.482], [7.065, 0.18, 11.28], [1.926, 7.01, 14.334], [5.619, 5.34, 8.579], [3.06, 2.549, 13.341], [3.29, 0.58, 10.054], [5.339, 3.758, 12.745], [3.418, 9.474, 7.562], [2.388, 4.444, 16.041], [8.483, 7.932, 8.507], [4.73, 9.691, 14.508], [4.455, 5.193, 6.011], [5.246, 6.572, 5.649], [1.819, 4.564, 6.376], [9.897, 10.468, 14.132], [4.248, 5.209, 7.669], [0.81, 4.261, 15.515], [0.434, 3.299, 10.486], [9.25, 7.907, 16.405], [9.69, 4.224, 11.04], [0.328, 7.123, 8.972], [3.141, 5.21, 12.933], [5.07, 8.344, 13.588], [1.715, 3.729, 11.364], [0.644, 3.569, 8.88], [4.739, 2.2, 7.725], [10.146, 8.079, 6.597], [4.772, 8.794, 6.986], [3.256, 6.695, 13.556], [6.522, 4.073, 8.06], [7.016, 1.912, 6.448], [3.622, 9.763, 9.165], [6.17, 6.789, 8.107], [4.784, 1.148, 10.484], [5.922, 2.996, 6.969], [5.887, 7.631, 6.734], [6.472, 1.28, 10.303], [8.675, 8.676, 7.081], [0.291, 0.73, 13.024], [8.685, 10.321, 7.13], [0.062, 1.755, 10.662], [0.257, 4.085, 6.272], [2.465, 3.141, 6.897], [7.376, 4.969, 12.183], [2.119, 8.528, 7.415], [7.323, 1.287, 8.896], [10.026, 3.853, 7.726], [3.101, 0.407, 6.829], [5.366, 3.873, 5.709], [6.149, 4.149, 11.406], [0.922, 7.451, 7.478], [3.581, 3.344, 16.544], [6.624, 2.658, 14.906], [9.201, 5.213, 8.126], [2.235, 3.836, 12.903], [5.532, 5.12, 10.208], [3.167, 1.871, 7.577], [7.318, 8.254, 6.243], [9.771, 2.4, 23.162], [8.416, 9.404, 24.623], [3.165, 5.9, 24.633], [8.416, 5.9, 24.624], [9.784, 5.899, 23.156], [7.114, 4.148, 24.262], [9.784, 9.401, 23.154], [0.535, 7.776, 18.391], [9.777, 9.354, 21.0], [6.081, 8.014, 19.968], [1.869, 7.65, 24.263], [7.121, 7.651, 24.254], [2.045, 8.452, 16.586], [8.357, 0.664, 22.672], [5.966, 2.402, 24.691], [1.047, 2.205, 18.246], [0.223, 7.651, 20.318], [3.108, 4.142, 22.682], [1.428, 0.478, 17.289], [1.861, 0.652, 24.27], [0.188, 3.019, 16.378], [4.301, 9.557, 21.092], [7.152, 0.443, 19.98], [6.256, 2.716, 18.152], [7.134, 8.74, 18.49], [0.713, 2.4, 24.692], [5.636, 4.148, 22.878], [2.579, 0.191, 20.673], [3.204, 4.325, 20.324], [4.531, 5.9, 23.16], [0.388, 4.148, 22.879], [5.976, 5.905, 24.682], [2.948, 3.014, 18.02], [7.732, 4.684, 16.486], [3.12, 7.652, 22.678], [5.635, 0.654, 22.878], [4.519, 2.402, 23.169], [9.48, 2.394, 21.098], [5.5, 1.282, 19.319], [10.261, 5.132, 18.428], [5.977, 9.399, 24.684], [3.791, 7.975, 18.388], [5.646, 7.652, 22.866], [2.172, 6.284, 20.015], [7.114, 0.653, 24.261], [4.316, 2.486, 20.717], [4.531, 9.402, 23.162], [9.169, 0.633, 20.15], [3.157, 2.403, 24.651], [3.837, 7.697, 20.361], [8.358, 4.141, 22.674], [9.684, 4.111, 20.037], [0.724, 5.904, 24.686], [9.769, 5.926, 21.059], [3.165, 9.403, 24.634], [1.294, 3.597, 19.955], [0.387, 0.655, 22.879], [3.106, 0.664, 22.683], [6.11, 4.851, 18.017], [9.457, 2.364, 18.609], [1.863, 4.147, 24.269], [8.408, 2.402, 24.642], [1.926, 8.846, 20.536], [0.398, 7.651, 22.869], [3.895, 1.882, 15.881], [8.371, 7.652, 22.669], [8.942, 6.222, 17.43], [0.158, 9.349, 17.121], [4.593, 5.888, 21.101], [0.723, 9.398, 24.685], [4.899, 4.331, 16.312], [0.856, 0.878, 19.828], [3.609, 0.483, 18.972], [8.664, 7.484, 19.302], [4.738, 6.819, 14.456], [8.178, 2.326, 16.495], [7.644, 4.833, 19.444], [4.289, 5.085, 18.763], [0.934, 4.024, 13.918], [5.83, 10.186, 17.779], [6.199, 4.786, 14.508], [4.863, 1.629, 13.831], [9.082, 9.215, 13.513], [7.338, 6.553, 20.884], [9.017, 10.066, 18.252], [0.38, 9.654, 15.139], [3.622, 9.912, 16.852], [2.265, 6.546, 17.68], [6.824, 6.849, 17.588], [8.191, 8.896, 11.593], [9.454, 6.273, 12.931], [10.37, 7.472, 14.434], [10.474, 5.627, 15.865]]}, "structure_after_r2SCAN": {"cell_angstrom": [10.5, 10.5, 30.0], "elements": "O Si O O O O Si O O O Si O O O Si O O Si O Si O Si O O O Si O Si Si O Si Si O O O O Si O O O O O Si O O O O O Si Si Si Si O O O O O O O O Si O O Si Si Si O O Si O Si O Hf O O O Hf Hf Hf O O O Hf Hf O O O Hf Hf O O Hf O O O O Hf O O Hf Hf Hf O O O O O O Hf O Hf O O O O O Hf O Hf Hf O Hf O Hf O O O O O O Hf O Hf O O O O O Hf Hf O O O O O O O Th O O O O Gd Gd O Gd O O Th Gd O Gd O Gd O", "tags": "101011110110010110111010100010111101110000100001001010100100000101101100222222211122122112121111122112221122211121212121212121212211221212111211111111111111111111111", "positions_angstrom": [[9.204, 0.786, 15.11], [9.276, 6.598, 9.025], [2.254, 0.288, 11.228], [2.996, 5.014, 5.308], [6.708, 2.844, 10.726], [3.977, 7.935, 12.579], [8.994, 5.414, 11.74], [10.251, 9.667, 10.88], [1.563, 6.036, 7.039], [8.78, 6.564, 10.562], [0.604, 0.408, 11.382], [9.256, 2.443, 7.593], [2.486, 1.594, 9.032], [6.691, 8.065, 12.846], [8.118, 1.306, 7.482], [7.047, 0.266, 11.37], [2.168, 6.89, 14.278], [5.619, 5.34, 8.579], [3.329, 2.512, 13.159], [3.305, 0.584, 10.049], [5.516, 3.833, 12.8], [3.418, 9.474, 7.562], [2.774, 4.449, 15.876], [8.483, 7.932, 8.507], [5.064, 9.616, 14.471], [4.455, 5.193, 6.011], [5.246, 6.572, 5.649], [1.819, 4.564, 6.376], [10.065, 10.392, 14.087], [4.248, 5.209, 7.669], [1.171, 4.248, 15.416], [0.521, 3.283, 10.473], [9.599, 7.912, 16.417], [9.823, 4.236, 11.056], [0.328, 7.123, 8.972], [3.325, 5.211, 12.693], [5.292, 8.259, 13.556], [1.866, 3.658, 11.258], [0.644, 3.569, 8.88], [4.739, 2.2, 7.725], [10.146, 8.079, 6.597], [4.772, 8.794, 6.986], [3.482, 6.625, 13.457], [6.522, 4.073, 8.06], [7.016, 1.912, 6.448], [3.622, 9.763, 9.165], [6.17, 6.789, 8.107], [4.8, 1.148, 10.445], [5.922, 2.996, 6.969], [5.887, 7.631, 6.734], [6.47, 1.301, 10.3], [8.675, 8.676, 7.081], [0.322, 0.757, 12.959], [8.685, 10.321, 7.13], [0.091, 1.754, 10.619], [0.257, 4.085, 6.272], [2.465, 3.141, 6.897], [7.463, 4.972, 12.043], [2.119, 8.528, 7.415], [7.323, 1.287, 8.896], [10.026, 3.853, 7.726], [3.101, 0.407, 6.829], [5.366, 3.873, 5.709], [6.18, 4.194, 11.381], [0.922, 7.451, 7.478], [3.998, 3.406, 16.405], [7.062, 2.718, 14.781], [9.201, 5.213, 8.126], [2.48, 3.798, 12.764], [5.525, 5.154, 10.202], [3.167, 1.871, 7.577], [7.318, 8.254, 6.243], [10.338, 2.46, 22.987], [8.983, 9.464, 24.447], [3.732, 5.96, 24.457], [8.983, 5.959, 24.449], [10.351, 5.958, 22.98], [7.682, 4.207, 24.086], [10.351, 9.461, 22.978], [1.026, 7.856, 18.281], [10.325, 9.405, 20.853], [6.595, 8.118, 19.732], [2.436, 7.709, 24.087], [7.688, 7.71, 24.078], [2.476, 8.519, 16.416], [8.924, 0.724, 22.497], [6.533, 2.462, 24.515], [1.51, 2.229, 18.122], [0.775, 7.709, 20.195], [3.675, 4.202, 22.506], [1.845, 0.504, 17.146], [2.428, 0.712, 24.094], [0.587, 2.991, 16.272], [4.845, 9.623, 20.919], [7.691, 0.636, 19.9], [6.702, 2.774, 18.066], [7.697, 8.732, 18.222], [1.281, 2.46, 24.516], [6.204, 4.207, 22.702], [3.1, 0.252, 20.528], [3.686, 4.378, 20.2], [5.099, 5.96, 22.984], [0.955, 4.207, 22.704], [6.543, 5.965, 24.507], [3.385, 3.056, 17.873], [8.169, 4.656, 16.411], [3.687, 7.712, 22.503], [6.202, 0.714, 22.702], [5.086, 2.461, 22.994], [10.063, 2.447, 20.965], [6.005, 1.299, 19.215], [10.826, 5.174, 18.328], [6.544, 9.458, 24.508], [4.267, 8.042, 18.214], [6.214, 7.711, 22.69], [2.699, 6.348, 19.906], [7.681, 0.713, 24.086], [4.836, 2.534, 20.594], [5.098, 9.462, 22.986], [9.684, 0.694, 20.035], [3.724, 2.463, 24.475], [4.37, 7.768, 20.182], [8.925, 4.201, 22.498], [10.223, 4.167, 19.932], [1.291, 5.963, 24.511], [10.322, 5.983, 20.908], [3.732, 9.463, 24.458], [1.812, 3.648, 19.833], [0.955, 0.714, 22.703], [3.674, 0.724, 22.508], [6.555, 4.882, 17.889], [9.952, 2.394, 18.524], [2.43, 4.207, 24.093], [8.975, 2.462, 24.466], [2.473, 8.903, 20.385], [0.965, 7.71, 22.694], [4.316, 1.954, 15.721], [8.938, 7.712, 22.493], [9.382, 6.16, 17.397], [0.608, 9.381, 16.979], [5.172, 5.984, 20.935], [1.291, 9.457, 24.51], [5.314, 4.391, 16.21], [1.388, 0.924, 19.699], [4.104, 0.544, 18.829], [9.142, 7.529, 19.161], [4.941, 6.741, 14.382], [8.547, 2.303, 16.489], [8.219, 4.932, 19.212], [4.75, 5.119, 18.644], [1.218, 4.006, 13.815], [6.388, 10.272, 17.654], [6.714, 4.864, 14.428], [5.232, 1.7, 13.692], [9.247, 9.152, 13.442], [7.801, 6.645, 20.74], [9.502, 10.118, 18.143], [0.665, 9.596, 14.98], [4.077, 9.958, 16.744], [2.707, 6.586, 17.52], [7.258, 6.836, 17.43], [8.252, 8.94, 11.526], [9.45, 6.084, 13.085], [10.604, 7.411, 14.369], [10.809, 5.59, 15.8]]}, "run_times": ["melt and quench of 2 cells with the learned potential PET-MAD, 64 runs (165 atoms): 2,091 to 6,829 s each on 4 vCPUs (AMD EPYC, Intel Xeon).", "r²SCAN relaxation in VASP, 128 runs (165 atoms): 1,042 to 4,880 s each on 16 vCPUs (AMD EPYC, Intel Xeon).", "HSE06 single point in VASP, 4 runs (165 atoms): 1,781 to 2,546 s each on 16 vCPUs (AMD EPYC)."]}